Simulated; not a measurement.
{"formula": "Li2Fe2Mo3O12", "space_group": "Pbcn", "property": "refractive index and optical absorption", "method": {"name": "r²SCAN+U by independent particles, moved to HSE06's gap, without excitons, local fields, phonons or spin–orbit coupling", "program": "dft", "known_error": "We have no test on magnets, and in our tests on 54 other crystals with direct gaps over 1.2 eV, it missed the refractive index measured below the gap by 3% on average."}, "notes": ["In a magnet one shift for all transitions is crude, and those within an ion's own shell, which colour many such crystals, are missing.", "The onsets share the error of HSE06's gap. In our tests on 44 magnetic insulators of 3d metals, HSE06 missed the measured gap, mostly an edge of absorption, by 0.7 eV on average, and was usually too wide.", "Coordinates of k are in the reciprocal axes of the conventional cell.", "The remaining notes are on the crystal's structure and ground state.", "In our tests on oxides, the gap in r²SCAN with a U missed measured ones by 0.5 eV on average, and was about as often too wide as too narrow.", "r²SCAN+U can choose the wrong magnetic order, or give one to a crystal that really has none."], "structure": {"cell": {"a": 12.906, "b": 9.512, "c": 9.356}, "sites": [["Li", "8d", 0.1894, 0.2235, 0.2359], ["Fe", "8d", 0.1239, 0.253, 0.5373], ["Mo", "4c", 0, 0.4645, 0.25], ["Mo", "8d", 0.1428, 0.0947, 0.8997], ["O", "8d", 0.0133, 0.1363, 0.9295], ["O", "8d", 0.0639, 0.429, 0.6246], ["O", "8d", 0.0935, 0.3541, 0.3327], ["O", "8d", 0.164, 0.0914, 0.3949], ["O", "8d", 0.1811, 0.1699, 0.735], ["O", "8d", 0.2172, 0.1696, 0.04]], "relaxed_in": "r²SCAN+U (U = 2.5 eV on Fe and 2.7 eV on Mo)", "starting_structure": "a measured one from the Crystallography Open Database"}, "values": {"refractive_index_at_long_wavelengths": 1.96, "electronic_permittivity": 3.83, "refractive_index_at_589_nm": 2.04, "refractive_index_at_589_nm_by_polarisation": {"along a": 2.07, "along b": 2.02, "along c": 2.02}, "birefringence_at_long_wavelengths": 0.033, "birefringence_at_589_nm": 0.05, "abbe_number": null, "onset_of_direct_absorption_at_1_per_μm_eV": 2.72, "onset_above_band_gap_eV": 0.04, "onset_of_direct_absorption_at_10_per_μm_eV": 4.33, "direct_absorption_at_589_nm_per_μm": 0, "efficiency_of_an_ideal_solar_cell_0.5_μm_thick_by_direct_absorption_percent": 7.2}, "ground_state": {"method": "r²SCAN+U", "program": "dft", "energy_above_hull_meV_per_atom": 24, "magnetic_order": "antiferromagnetic"}, "notes_on_the_results": {"notes": ["Every transition is moved up by 0.50 eV, which makes the least direct gap 2.70 eV, as in HSE06. That is also its band gap, to within 0.02 eV.", "The transition across r²SCAN+U's least direct gap, at a point near k = (0.15, 0.3, 0), is weak: its Kane energy 2|p|²/m is 0.02 eV, as a mean over polarisations (0.01 along a, 0.01 along b and 0.03 along c). That is summed over the 3 transitions within about 0.03 eV of the lowest. The first transition at that point whose mean Kane energy is 1 eV or more lies 2.54 eV higher.", "The polarisations' onsets lie close together: their spread, from where one reaches 1 per μm to where all do, is 0.04 eV.", "Up to 10 eV, the mean ε₂, smoothed by 0.1 eV, has peaks of 0.81 at 3.0 eV, 2.0 at 4.8 eV, 6.2 at 5.9 eV and 4.0 at 8.0 eV.", "The mean index rises by 0.0887 from 656 to 486 nm, for an Abbe number of 11.7, which doesn't count, since the crystal absorbs at or near those wavelengths.", "Sunlight (AM1.5G) offers 4.1 mA/cm² above the band gap of 2.68 eV, of which a film 500 nm thick on a mirror, with no reflection at its front, absorbs 3.3. With only the radiative loss of a perfect absorber with that gap, a film's efficiency would be 7.2%."]}, "run_times": {"this_property": ["HSE06 single point with band energies, 2 runs (76 atoms, 4 k-points, bands at 2 k-points, spin-polarised): 4.0 to 4.3 min each on 32 vCPUs (Intel Xeon).", "PBEsol+U single point, 2 runs (76 atoms, 4 k-points, spin-polarised): 33 to 56 s each on 16 vCPUs (Intel Xeon).", "PBEsol+U search for the lowest filling of the orbitals (76 atoms, 4 k-points, spin-polarised, light settings): 12 min on 16 vCPUs (Intel Xeon).", "r²SCAN+U single point with independent-particle optics (76 atoms, 36 k-points, 18-point k-mesh for the optics, 642 bands, k·p interpolation between the k-points, spin-polarised): 9.1 min on 16 vCPUs (Intel Xeon).", "r²SCAN+U single point with independent-particle optics (76 atoms, 36 k-points, 1 k-point for the optics, 209 empty bands, spin-polarised): 11 min on 16 vCPUs (Intel Xeon).", "Together these used 13 vCPU-hours."]}}